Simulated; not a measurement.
{"formula": "Na2USiO6", "space_group": "I4_1/acd", "property": "spin–orbit splittings at the band edges", "method": {"name": "r²SCAN with spin–orbit coupling", "program": "dft", "known_error": "In our tests on 11 semiconductors with no atom heavier than tellurium, r²SCAN's split-off energies were typically 5% under the measured ones (in Carrier and Wei, arXiv:cond-mat/0403409), while its gaps are usually too narrow, and its spin splittings have had only one test against measurement (Sakano et al., arXiv:1205.3005)."}, "notes": ["The bands, and so the gap, were made self-consistent with spin–orbit coupling, with no atom moved.", "The crystal has an inversion, which with time reversal keeps every level twofold, so no band's spins are split.", "The remaining notes are on the crystal's structure and ground state.", "A real form can lie above another if it is made at high pressure or temperature. DFT can also misrank two forms, as r²SCAN puts rutile above anatase, and hcp Co above bcc.", "Where empty 5f levels set the gap, that in r²SCAN can be far narrower than a hybrid functional's, and we haven't tested it against measurement.", "With spin–orbit coupling a gap in r²SCAN is usually too narrow, so it needn't be nearer the real one than the gap without."], "caution": "The crystal's structure or ground state is in some doubt; see the notes after the results.", "values": {"r²SCAN_gap_without_the_coupling_eV": 2.29, "r²SCAN_gap_with_the_coupling_eV": 2.05, "valence_top_at": "Γ", "conduction_bottom_at": "Γ", "valence_spin_splitting_meV": 0, "valence_spin_splitting_coefficient_α_eV_Å": 0, "conduction_spin_splitting_meV": 0, "conduction_spin_splitting_coefficient_α_eV_Å": 0}, "structure": {"origin_choice": 2, "cell": {"a": 12.674, "c": 13.873}, "sites": [["Na", "8a", 0, 0.25, 0.375], ["Na", "8b", 0, 0.25, 0.125], ["Na", "16f", 0.1914, 0.4414, 0.125], ["U", "16c", 0, 0, 0], ["Si", "16e", 0.0894, 0, 0.25], ["O", "32g", 0.017, 0.0286, 0.1564], ["O", "32g", 0.0675, 0.1304, 0.4956], ["O", "32g", 0.1517, 0.0822, 0.9728]], "relaxed_in": "r²SCAN", "starting_structure": "a calculated one from the Materials Project"}, "ground_state": {"method": "r²SCAN", "program": "dft", "energy_above_hull_meV_per_atom": 49, "magnetic_order": "none"}, "notes_on_the_results": {"notes": ["Without the coupling, neither edge is a threefold level that lies clear of the other bands, so no split-off energy is given.", "The remaining notes are on the crystal's structure and ground state.", "Another structure of this formula, one built by analogy with a form of Na₂UGeO₆, in space group P4_2/m, lies 49 meV per atom below the crystal.", "The ground state's band edges weren't searched for again with spin–orbit coupling, so its gap with that may be too wide."]}, "run_times": {"this_property": ["r²SCAN+SOC single point with band energies (80 atoms, 2×2×2 k-mesh, with a search for the band edges over many further k-points): 53 s on 16 vCPUs (AMD EPYC)."]}}